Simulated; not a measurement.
{"material": "Cmcm Y₃Ge₄(001) on P4/mmm MnPt(110)", "family": "joints between two conductors", "design": {"substrate": "MnPt", "film": "Y3Ge4", "fit": 1}, "method": "One abrupt interface between two stoichiometric slabs in vacuum, at 0 K, with the film strained to the substrate. Indices are on the axes of each space group's standard setting. Each crystal was relaxed beforehand in r²SCAN+rVV10 in VASP. The learned potential PET-MAD ranked its faces and endings, and with D3 chose the arrangement, and but for magnetic metals and some other magnets set the film's thinning and inner displacements and each slab's far face, which DFT holds as they are. r²SCAN+rVV10 in our DFT code (PAW, 480 eV, dipole correction) relaxed up to 6 Å on each side of the interface, and the same atoms of each slab alone, for up to three pairs of endings. The values are those of the pair with the highest work of separation less the cost of its two cuts, which is the potential's less what the bare slabs gain in DFT.", "check_against_measurements": {"summary": "The works were compared with published values for 30 pairs. The 6 pairs of solid elements, whose values rest on estimated surface energies, were 0.27 J/m² off (root mean square), but the 24 of a metal on a carbide, nitride or boride, mostly measured as liquid drops and then raised by 28% (the median by which the solid metals' calculated surface energies exceed their liquids' measured surface tensions), were 1.3 J/m² too high on average, and their differences hardly beat predicting none (1.15 against 1.26 J/m²). The work functions of 41 faces, nearly all of elements, were 0.31 eV off, and 0.11 eV too low on average. Works between other compounds, and the distance, are unchecked. About a fifth of the library was added after this comparison: most of its magnets, ordered alloys and semimetals, every crystal of over 24 atoms, and those with Pr, Nd or a noble gas.", "properties": {"work of separation": {"bar": "missed, with an error in a change of 1.18 J/m², against a bar of 0.45 and 1.44 for predicting no change", "least_change_taken_as_resolved": "1.45 J/m²"}, "contact potential": {"bar": "missed, with an error in a change of 0.41 eV, against a bar of 0.30 and 0.82 for predicting no change", "least_change_taken_as_resolved": "0.45 eV"}}}, "warnings": ["r²SCAN often makes a magnetic metal's moments too large, as it may MnPt's.", "Nothing tests how far the two crystals would react in time, or whether this interface could be grown. Other faces, endings or oxygen contents can give very different values."], "substrate": {"formula": "MnPt", "space_group": "P4/mmm", "lattice_lengths_A": [2.826, 2.826, 3.649], "face": "(110)", "cells_in_the_ending": 1, "outer_planes_before_relaxing": "MnPt, MnPt at 2.0 Å", "on_the_relaxed_bare_face": "each element's outermost atom lies at a depth of 0.0 Å for Mn and 0.2 Å for Pt", "bare_work_function_eV": 4.57}, "film": {"formula": "Y3Ge4", "space_group": "Cmcm", "lattice_lengths_A": [4.066, 10.633, 14.208], "face": "(001)", "cells_in_the_ending": 1, "outer_planes_before_relaxing": "YGe, Ge at 1.5 Å, YGe at 3.0 Å", "on_the_relaxed_bare_face": "each element's outermost atom lies at a depth of 0.0 Å for Ge and 0.6 Å for Y", "note": "The lattice lengths are the unstrained crystal's, and the bare levels the strained film's.", "bare_work_function_eV": 4.15}, "fit": "2 cells of Y₃Ge₄(001) on 3 of MnPt(110), with [100] along [1-10], in 43.7 Å² and 64 atoms; the film is strained by +2.9% and −1.7% in the plane and −0.1% along its normal", "values": {"work_of_separation_J_per_m2": 3.11, "shortest_distance_across_A": 2.55, "contact_potential_eV": -0.42}, "standard_errors": {"work_of_separation_J_per_m2": 0.09, "contact_potential_eV": 0.6, "shortest_distance_across_A": 0.03}, "definitions": {"work_of_separation_J_per_m2": "The energy to part the interface into two relaxed slabs, with the film still strained.", "shortest_distance_across_A": "The shortest distance between an atom of the substrate and one of the film.", "contact_potential_eV": "The film's work function less the substrate's, on the bare faces that join.", "standard_errors": "Rough allowances for tied endings, a field in a slab, charge in r²SCAN's bands or a semimetal's gap on the k-mesh. They aren't statistical, and leave out the method's own error."}, "search": ["the learned potential PET-MAD, with D3's dispersion, relaxed 30 placings of 3 pairs of endings, and has a work of separation of 3.43 J/m² for this one", "MnPt ends, before relaxing and in one cell of its face, in MnPt, MnPt at 2.0 Å", "Y₃Ge₄ ends, before relaxing and in one cell of its face, in YGe, Ge at 1.5 Å, YGe at 3.0 Å", "MnPt's (110) is (100) on the fcc-like axes that are often used for it", "the potential has no spin, and was given V in place of Mn", "in the search, magnetic MnPt kept its bulk's structure throughout"], "other_endings": ["in the same DFT with Y₃Ge₄ ending in YGe, YGe at 2.2 Å, which ranks 0.10 J/m² behind: contact potential −1.63 eV and work of separation 2.92 J/m², with a bare work function of 2.95 eV for Y₃Ge₄ and Ge–Pt nearest across (its joined cell's furthest atom, of Ge, moved 0.70 Å)", "in the same DFT with Y₃Ge₄ ending in Ge, YGe at 1.5 Å, which ranks 0.29 J/m² behind: contact potential −0.17 eV and work of separation 2.71 J/m², with a bare work function of 4.41 eV for Y₃Ge₄ and Ge–Pt nearest across (its joined cell's furthest atom, of Ge, moved 0.48 Å)", "another pair of endings ties with the first, in this ranking or in the potential's alone, so its values could have come first"], "bonding": "shortest distance across 2.55 Å (Ge–Mn, the film's atom first); contacts within 1.17 times their covalent radii and 0.7 Å of both atoms' shortest: Ge–Mn 9.1 per nm² at 2.55–2.75 Å, Ge–Pt 9.1 per nm² at 2.58–2.68 Å, Y–Pt 9.1 per nm² at 2.85–3.12 Å, Y–Mn 9.1 per nm² at 2.93–3.16 Å", "magnetism": ["bulk MnPt is antiferromagnetic, with 4.0 µB on Mn, which came lowest from 6 collinear starts in VASP's r²SCAN before it was relaxed, by 72 meV for each magnetic atom; longer and non-collinear orders weren't tried, and the real crystal's may differ", "in our DFT code's spheres, which differ from VASP's, its magnetic atoms nearest the interface have 3.8 to 4.0 µB on Mn, against 4.2 µB on Mn at the bare face; inside the slab they have 4.0 µB on Mn", "MnPt's cells are counted as magnetic ones, and its slab's moments needn't cancel", "with spins started as in the bulk, the joined cell has −0.6 µB, and its parts 0.0"], "moments_of_the_structures_atoms_bohr_magnetons": [-0.03, -4.23, 4.04, -0.01, -0.0, -4.02, 4.02, -0.01, 0.03, -3.95, 3.85, 0.1, -0.03, -4.23, 4.04, -0.01, -0.0, -4.02, 4.0, -0.0, 0.03, -3.99, 3.99, 0.1, -0.03, -4.23, 4.04, -0.01, 0.0, -4.03, 4.02, 0.02, 0.06, -3.93, 4.02, 0.04, -0.0, 0.0, 0.0, -0.0, 0.0, -0.0, 0.0, -0.0, -0.01, 0.0, 0.01, -0.0, -0.03, -0.08, -0.0, 0.0, 0.0, -0.0, -0.0, 0.0, -0.0, 0.0, 0.0, 0.0, -0.0, 0.0, -0.03, -0.06], "structure": {"cell_A": [[0.0, 3.996, 0.0], [-10.946, 0.0, 0.0], [0.0, 0.0, 38.4]], "symbols": "Pt Mn Mn Pt Pt Mn Mn Pt Pt Mn Mn Pt Pt Mn Mn Pt Pt Mn Mn Pt Pt Mn Mn Pt Pt Mn Mn Pt Pt Mn Mn Pt Pt Mn Mn Pt Y Ge Ge Y Ge Y Ge Y Ge Ge Y Ge Y Ge Y Ge Ge Y Ge Y Ge Y Ge Ge Y Ge Y Ge", "substrate_atoms": 36, "positions_from_the_learned_potential_A": [[-5.47, 0.0, 6.97], [-7.3, 2.0, 6.97], [-7.3, 0.0, 8.97], [-5.47, 2.0, 8.97], [-5.47, 0.0, 10.97], [-7.3, 2.0, 10.97], [-7.3, 0.0, 12.96], [-5.47, 2.0, 12.96], [-5.47, 0.0, 14.96], [-7.3, 2.0, 14.96], [-7.3, 0.0, 16.96], [-5.47, 2.0, 16.96], [-1.82, 0.0, 6.97], [-3.65, 2.0, 6.97], [-3.65, 0.0, 8.97], [-1.82, 2.0, 8.97], [-1.82, 0.0, 10.97], [-3.65, 2.0, 10.97], [-3.65, 0.0, 12.96], [-1.82, 2.0, 12.96], [-1.82, 0.0, 14.96], [-3.65, 2.0, 14.96], [-3.65, 0.0, 16.96], [-1.82, 2.0, 16.96], [-9.12, 0.0, 6.97], [0.0, 2.0, 6.97], [0.0, 0.0, 8.97], [-9.12, 2.0, 8.97], [-9.12, 0.0, 10.97], [0.0, 2.0, 10.97], [0.0, 0.0, 12.96], [-9.12, 2.0, 12.96], [-9.12, 0.0, 14.96], [0.0, 2.0, 14.96], [0.0, 0.0, 16.96], [-9.12, 2.0, 16.96], [-2.57, 0.01, 31.34], [-4.84, 2.01, 31.43], [-3.34, 2.01, 29.36], [-5.65, 0.01, 29.22], [-7.47, 2.01, 27.86], [-3.79, 2.01, 26.45], [-6.09, 0.02, 26.28], [-6.91, 2.01, 24.28], [-4.41, 3.99, 24.28], [-6.07, 0.01, 22.3], [-3.77, 2.0, 21.99], [-7.22, 2.0, 21.03], [-5.76, 4.0, 19.38], [-3.6, 2.0, 18.77], [-8.04, 2.01, 31.34], [-10.32, 0.01, 31.43], [-8.82, 0.01, 29.36], [-0.18, 2.01, 29.22], [-2.0, 0.01, 27.86], [-9.27, 0.01, 26.45], [-0.62, 2.01, 26.28], [-1.44, 0.01, 24.28], [-9.88, 1.99, 24.28], [-0.59, 2.0, 22.29], [-9.24, 3.99, 22.01], [-1.73, 0.01, 21.02], [-0.31, 2.0, 19.33], [-8.95, 0.0, 18.82]], "relaxed_positions_A": [[-5.47, 0.0, 6.97], [-7.3, 2.0, 6.97], [-7.3, 0.0, 8.97], [-5.47, 2.0, 8.97], [-5.47, 0.0, 10.97], [-7.3, 2.0, 10.97], [-7.29, -0.0, 12.97], [-5.48, 2.0, 12.96], [-5.45, -0.0, 14.94], [-7.28, 2.0, 15.0], [-7.27, -0.0, 16.86], [-5.46, 2.0, 16.98], [-1.82, 0.0, 6.97], [-3.65, 2.0, 6.97], [-3.65, 0.0, 8.97], [-1.82, 2.0, 8.97], [-1.82, 0.0, 10.97], [-3.65, 2.0, 10.97], [-3.65, -0.0, 12.96], [-1.82, 2.0, 12.96], [-1.84, -0.0, 14.94], [-3.66, 2.0, 14.97], [-3.6, -0.0, 17.05], [-1.82, 2.0, 16.94], [-9.12, 0.0, 6.97], [0.0, 2.0, 6.97], [0.0, 0.0, 8.97], [-9.12, 2.0, 8.97], [-9.12, 0.0, 10.97], [0.0, 2.0, 10.97], [0.0, -0.0, 12.97], [-9.12, 2.0, 12.98], [-9.12, -0.0, 14.96], [0.01, 2.0, 14.99], [-0.03, -0.0, 16.9], [-9.14, 2.0, 17.03], [-2.61, 0.0, 31.33], [-4.89, 2.0, 31.42], [-3.39, 2.0, 29.35], [-5.69, 0.0, 29.21], [-7.51, 2.0, 27.85], [-3.84, 2.0, 26.44], [-6.13, 0.01, 26.27], [-6.96, 2.0, 24.27], [-4.45, 3.98, 24.27], [-6.08, 0.0, 22.28], [-3.76, 2.0, 22.0], [-7.24, 2.0, 21.0], [-5.75, 4.0, 19.35], [-3.55, 2.0, 18.86], [-8.08, 2.0, 31.33], [-10.36, 0.0, 31.42], [-8.86, 0.0, 29.35], [-0.22, 2.0, 29.21], [-2.04, 0.0, 27.85], [-9.31, 0.0, 26.44], [-0.66, 2.01, 26.27], [-1.48, 0.0, 24.27], [-9.92, 1.98, 24.27], [-0.6, 2.0, 22.28], [-9.23, 3.99, 22.02], [-1.78, 0.0, 20.96], [-0.27, 2.0, 19.33], [-8.96, -0.0, 18.76]], "largest_force_eV_per_A": 0.018}, "run_times": ["structure search with the learned potential PET-MAD and D3 (64 atoms): 133 s on 16 vCPUs (AMD EPYC).", "r²SCAN+rVV10 relaxation of a slab in our DFT code, 7 runs (28 to 64 atoms): 42 to 795 s each on 16 vCPUs (Intel Xeon).", "r²SCAN+rVV10 single point of a slab in our DFT code, 7 runs (28 to 64 atoms): 42 to 484 s each on 16 vCPUs (AMD EPYC, Intel Xeon)."]}